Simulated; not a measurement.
{"formula": "CoTa2S6", "space_group": "C2/m", "property": "band gap and magnetic moments under pressure", "method": {"name": "r²SCAN+rVV10, from cells of slightly less and more volume with the shape and atoms relaxed, at 0 K", "program": "dft", "known_error": "In our tests of r²SCAN on nine mostly stiff crystals without moments, the gap's dE/d ln V was on average 1.0 eV from the measured one and its dE/dP 7 meV per GPa, though a soft crystal's error per GPa can be many times that, and those tests say nothing of a magnet's slopes."}, "notes": ["Its molecules, chains or layers are only weakly bound to one another, so the modulus, and any slope per GPa, is rough.", "The slopes leave out spin–orbit coupling, which can change them.", "The remaining notes are on the crystal's structure and ground state.", "r²SCAN's large moments can open a gap in a chalcogenide or pnictide of Fe, Co or Ni that is really a metal, as FeSe is, though a real gap may also be over twice as wide.", "r²SCAN+rVV10 can choose the wrong magnetic order, or give one to a crystal that really has none."], "caution": "Some of these results are doubtful; see the notes after them.", "values": {"gap_slope_with_pressure_meV_per_GPa": -17.9, "gap_slope_with_log_volume_eV": 0.57, "least_direct_gap_slope_with_log_volume_eV": 0.54, "log_moment_slope_with_log_volume": 0.08, "hydrostatic_bulk_modulus_GPa": 32.0}, "structure": {"cell": {"a": 11.974, "b": 3.266, "c": 9.921, "beta": 117.67}, "sites": [["Co", "2a", 0, 0, 0], ["Ta", "4i", 0.3153, 0, 0.7083], ["S", "4i", 0.0089, 0, 0.2273], ["S", "4i", 0.2072, 0, 0.1182], ["S", "4i", 0.3423, 0, 0.4627]], "relaxed_in": "r²SCAN+rVV10", "starting_structure": "a calculated one from the Alexandria database"}, "ground_state": {"method": "r²SCAN+rVV10", "program": "dft", "energy_above_hull_meV_per_atom": 48, "band_gap_eV": 0.15, "band_gap_with_spin_orbit_eV": 0.16, "magnetic_order": "antiferromagnetic", "kind_of_order_is_decided_in_this_method": false}, "notes_on_the_results": {"notes": ["With 1% less and more volume (steps of 0.01 in ln V), and the shape and atoms relaxed, in the same magnetic order, the pressure changes by +0.34 and −0.30 GPa, which is a bulk modulus of 32.0 GPa. Each 1% of volume changes a by 0.79%, b by 0.10% and c by 0.41%, and the angles too.", "The r²SCAN+rVV10 gap changes by −5 meV when squeezed and by +6 meV when stretched, so dE/d ln V is 0.57 eV and dE/dP is −17.9 meV per GPa.", "The least direct gap changes by −5 meV when squeezed and by +6 meV when stretched, so its dE/d ln V is 0.54 eV and its dE/dP is −17.1 meV per GPa.", "The integral of the spin density's size, which is 0.16 μB per atom, changes by −0.06% when squeezed and by +0.10% when stretched, so d ln m/d ln V is 0.08.", "A slope of under 1 eV in the volume is within the method's error, so even its sign is unsure.", "The remaining notes are on the crystal's structure and ground state.", "In its magnetic order, a distortion strains the crystal by up to 1.8% and shifts atoms by up to 0.10 Å, which is averaged out in the structure that is given.", "The ground state's band edges weren't searched for again with spin–orbit coupling, so its gap with that may be too wide."]}, "run_times": {"this_property": ["r²SCAN+rVV10 relaxation in a fixed cell, 11 runs (36 atoms, 60 k-points, spin-polarised): from 55 s (1 step) to 3.4 min (6 steps) on 16 vCPUs (AMD EPYC), summing to 24 min.", "r²SCAN+rVV10 single point with band energies, 3 runs (36 atoms, 60 k-points, spin-polarised): from 2.1 min to 2.6 min (both of those: bands at 141 k-points) on 16 vCPUs (AMD EPYC), summing to 6.8 min.", "Together these used 8.3 vCPU-hours."]}}